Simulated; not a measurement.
{"formula": "C2H2O4Pb", "space_group": "P2_12_12_1", "property": "large polarons", "method": {"name": "r²SCAN+rVV10, by Fröhlich's model and Feynman's solution of it, from the band masses, the Born charges and the vibrations at Γ, with the response to a field in r²SCAN", "program": "dft", "known_error": "In our tests on six simple semiconductors and halides, the electrons' coupling lay within 20% of the value that follows from measurements in five (listed by Devreese, arXiv:cond-mat/0004497) and was half of it in CuCl (whose measured phonon we took from memory), and holes, edges of d or f bands and compounds of Pb, Bi or Po weren't tested."}, "notes": ["Spin–orbit coupling is left out. Where an edge is made of the levels of Pb, other than s levels, it can change that carrier's mass severalfold, and the other values change with the mass.", "Masses are in electron masses, at the polar phonons' energy from each band edge, and α is the Fröhlich coupling. The model leaves out short-range forces, which can trap a carrier whatever its α.", "Here k is in the reciprocal vectors of the cell that is given.", "The remaining notes are on the crystal's structure and ground state.", "The gap in r²SCAN+rVV10 is typically 20 to 30% too narrow, by our tests.", "With spin–orbit coupling a gap in r²SCAN+rVV10 is usually too narrow, so it needn't be nearer the real one than the gap without."], "structure": {"cell": {"a": 6.413, "b": 7.418, "c": 8.629}, "sites": [["Pb", "4a", 0.07, 0.2355, 0.3336], ["H", "4a", -0.0238, 0.0161, 0.7852], ["H", "4a", 0.2479, 0.8092, 0.4866], ["C", "4a", 0.0687, 0.1009, 0.7065], ["C", "4a", 0.2528, 0.6603, 0.4879], ["O", "4a", 0.019, 0.7325, 0.8578], ["O", "4a", 0.1494, 0.579, 0.3864], ["O", "4a", 0.1397, 0.4137, 0.0924], ["O", "4a", 0.243, 0.944, 0.1859]], "relaxed_in": "r²SCAN+rVV10", "starting_structure": "a measured one from the Crystallography Open Database"}, "values": {"electron_frohlich_coupling": 11.8, "electron_polaron_binding_meV": null, "electron_polaron_mass_m_e": null, "hole_frohlich_coupling": 5.9, "hole_polaron_binding_meV": null, "hole_polaron_mass_m_e": null, "mean_longitudinal_polar_phonon_meV": 36}, "ground_state": {"method": "r²SCAN+rVV10", "program": "dft", "energy_above_hull_meV_per_atom": 133, "magnetic_order": "none"}, "notes_on_the_results": {"notes": ["ε∞ is 3.37 and ε₀ is 14.9, and 1/ε∞ − 1/ε₀, as a mean over directions, is 0.229. The longitudinal polar modes that screen most lie between 19 and 198 meV. One mean stands for them only roughly.", "Electrons, at a point near k = (0, 0, 0.25): the conductivity mass is 5.9, and α uses ⟨√m⟩² = 6.1. Summed over the polar modes, α is 11.82, and with a mean phonon of 36 meV the length √(ħ/2mω) is 4.2 Å. The polaron is bound by 629 meV, and its mass is 2100. With the band's anisotropy, the coupling adds to the polaron's mass, to first order, as α = 14.61 would in a round band. By direction and band, the masses run from about 2.4 to 15 or more, so one mass stands for them only roughly. The polaron's binding and mass count as no value, since so strongly coupled a carrier may well trap itself and hop, which a large polaron's model doesn't describe.", "Holes, at Γ: the conductivity mass is 1.4, and α uses ⟨√m⟩² = 1.6. Summed over the polar modes, α is 5.90, and with a mean phonon of 37 meV the length √(ħ/2mω) is 8.1 Å. The polaron is bound by 243 meV, and its mass is 12. With the band's anisotropy, the coupling adds to the polaron's mass, to first order, as α = 6.99 would in a round band. By direction and band, the masses run from about 0.77 to 4.7 or more, so one mass stands for them only roughly. The polaron's binding and mass count as no value, since so strongly coupled a carrier may well trap itself and hop, which a large polaron's model doesn't describe.", "Each band within 0.12 eV of an edge is calculated out to 0.4 Å⁻¹ from it, and interpolated smoothly between the calculated directions. The conductivity mass is from the carriers' mean squared speed in those bands, by Boltzmann's weights. Their kT is set to two fifths of the phonons' energy, so that a parabolic band's current would be carried at that energy.", "For the coupling and the range of masses, a band is taken as a parabola in each direction, which understates α and the polaron's mass where it flattens further out. Where it doesn't reach the phonons' energy, the parabola is fitted where it comes nearest to that, and is rough. In the coupling, a split-off band counts by its Boltzmann factor at 300 K, or is left out if it's over 0.04 eV away and flat in some direction. A polaron's mass is the conductivity mass times the factor that Feynman's whole solution gives for the ellipsoid that best fits its band."]}, "run_times": {"this_property": ["r²SCAN+rVV10 finite-difference Γ-point phonons with their ground state (36 atoms, 24 k-points): 6.4 min on 16 vCPUs (Intel Xeon).", "r²SCAN DFPT permittivity and Born charges with their ground state (36 atoms, 24 k-points, further k-points of its own for the field's response): 20 s on 16 vCPUs (Intel Xeon).", "r²SCAN+rVV10 single point with band energies, 2 runs (36 atoms, 24 k-points): 40 s (bands at 56 k-points) and 63 s (bands at 105 k-points) on 16 vCPUs (Intel Xeon).", "Together these used 2.3 vCPU-hours."]}}